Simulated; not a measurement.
{"series": "Adatoms on Cu(100) with a quarter monolayer of O", "what_changes": "the adatom", "about": "These values are gathered from the members' own records, and the series may have further members that aren't given here. A pair of members is compared in the methods that have both. The methods disagree on it if two put it in opposite orders, each by more than any stated margin, and it's otherwise too close to tell if one is within that margin. Signs are counted likewise. A percentage is null where the mean size is within the margin. Agreement between methods doesn't show that they're right.", "quantities": [{"quantity": "barrier for hopping, in the easiest direction, in eV", "methods_and_checks": ["Plane-wave PAW in the DFT code. Sites and paths were searched on a learned potential that was corrected to each member's first method, and were converged in every semilocal one, while any hybrid's values are single points. A barrier for hopping is the highest saddle on the lowest route that was found from the adatom's lowest site to a copy of it, less that site's energy. On flat faces, mostly of metals, r²SCAN+rVV10's barriers have a median error of 26% against 87 measurements, which misses our mark of 20%. No strained, capped, alloyed or partly covered metal was among them."], "members": [{"member": "Co", "note": "Its own record lists a doubt.", "r²SCAN+rVV10": 1.112, "PBEsol": 1.377, "RPBE": 1.351}, {"member": "Cu", "r²SCAN+rVV10": 0.775, "PBEsol": 0.784, "RPBE": 0.669}], "agreement": {"margin": 0.02, "all methods": {"on_each_member's_sign": {"agree": 2, "disagree": 0}, "on_each_pair's_order": {"agree": 1, "disagree": 0}}, "PBEsol against r²SCAN+rVV10": {"on_each_member's_sign": {"agree": 2, "disagree": 0}, "on_each_pair's_order": {"agree": 1, "disagree": 0}, "mean_difference": 0.137, "mean_absolute_difference_as_percent_of_the_mean_size": 14.5, "mean_absolute_difference_in_changes_between_members_as_percent_of_their_mean_size": 76.0}, "RPBE against r²SCAN+rVV10": {"on_each_member's_sign": {"agree": 2, "disagree": 0}, "on_each_pair's_order": {"agree": 1, "disagree": 0}, "mean_difference": 0.0665, "mean_absolute_difference_as_percent_of_the_mean_size": 18.3, "mean_absolute_difference_in_changes_between_members_as_percent_of_their_mean_size": 102.4}}}, {"quantity": "adsorption energy, in eV", "methods_and_checks": ["Plane-wave PAW in the DFT code. Sites and paths were searched on a learned potential that was corrected to each member's first method, and were converged in every semilocal one, while any hybrid's values are single points. An adsorption energy is from the clean slab and the free atom, and is negative where the atom binds. Against 26 measured adsorption energies of metal atoms, nearly all on metals, r²SCAN+rVV10's median error is 26% (0.53 eV; always guessing the measured median gives 15%), and it binds too strongly in 21. That misses our mark of 10%."], "members": [{"member": "Co", "note": "Its own record lists a doubt.", "r²SCAN+rVV10": -3.982, "PBEsol": -4.701, "RPBE": -3.718}, {"member": "Cu", "r²SCAN+rVV10": -3.093, "PBEsol": -3.039, "RPBE": -2.216}, {"member": "Mo", "note": "Its own record lists a doubt, and the adatom is only metastable on the surface. A rearranged structure has an adsorption energy of -5.40 eV in r²SCAN+rVV10.", "r²SCAN+rVV10": -2.271, "PBEsol": -2.6, "RPBE": -1.796}, {"member": "Ru", "note": "Its own record lists a doubt, and the adatom is only metastable on the surface. A rearranged structure has an adsorption energy of -4.64 eV in r²SCAN+rVV10.", "r²SCAN+rVV10": -4.152}, {"member": "W", "note": "Its own record lists a doubt, and the adatom is only metastable on the surface. A rearranged structure has an adsorption energy of -9.42 eV in r²SCAN+rVV10.", "r²SCAN+rVV10": -2.819, "PBEsol": -3.281, "RPBE": -2.353}], "agreement": {"margin": 0.02, "all methods": {"on_each_member's_sign": {"agree": 4, "disagree": 0}, "on_each_pair's_order": {"agree": 5, "disagree": 1}}, "PBEsol against r²SCAN+rVV10": {"on_each_member's_sign": {"agree": 4, "disagree": 0}, "on_each_pair's_order": {"agree": 5, "disagree": 1}, "mean_difference": -0.364, "mean_absolute_difference_as_percent_of_the_mean_size": 12.9, "mean_absolute_difference_in_changes_between_members_as_percent_of_their_mean_size": 45.3}, "RPBE against r²SCAN+rVV10": {"on_each_member's_sign": {"agree": 4, "disagree": 0}, "on_each_pair's_order": {"agree": 5, "disagree": 1}, "mean_difference": 0.52, "mean_absolute_difference_as_percent_of_the_mean_size": 17.1, "mean_absolute_difference_in_changes_between_members_as_percent_of_their_mean_size": 34.2}}}]}